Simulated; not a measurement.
{"formula": "LiPSe2", "space_group": "Cc", "property": "refractive index and optical absorption", "method": {"name": "r²SCAN by independent particles, moved to HSE06's gap, without excitons, local fields, phonons or spin–orbit coupling", "program": "dft", "known_error": "In our tests on 54 crystals with direct gaps over 1.2 eV, it missed the refractive index measured below the gap by 3% on average, while Abbe numbers were about a quarter too high, and absorption near the edge was often only half the measured."}, "notes": ["The onsets share the error of HSE06's gap. In our tests on 150 semiconductors to which it gave 1 to 4 eV, HSE06 missed the measured gap by 0.3 eV on average, and was up to about 1 eV too narrow in ionic ones.", "Coordinates of k are in the reciprocal axes of the conventional cell.", "The remaining notes are on the crystal's structure and ground state.", "The gap in r²SCAN is typically 20 to 30% too narrow, by our tests."], "structure": {"cell": {"a": 12.273, "b": 5.597, "c": 5.513, "beta": 112.18}, "sites": [["Li", "4a", 0, 0.2253, 0], ["P", "4a", 0.2099, 0.2935, 0.6586], ["Se", "4a", 0.0152, 0.2671, 0.518], ["Se", "4a", 0.2534, 0.3043, 0.2802]], "relaxed_in": "r²SCAN", "starting_structure": "a calculated one, made by putting other elements into a structure from the Materials Project or the Crystallography Open Database and relaxing it with the learned potential PET-OMat"}, "values": {"refractive_index_at_long_wavelengths": 2.79, "electronic_permittivity": 7.8, "refractive_index_at_589_nm": 3.51, "refractive_index_at_589_nm_by_polarisation": {"at 36° from a": 3.0, "along b": 3.47, "at 14° from c": 4.01}, "birefringence_at_long_wavelengths": 0.357, "birefringence_at_589_nm": 1.01, "abbe_number": null, "onset_of_direct_absorption_at_1_per_μm_eV": 1.72, "onset_above_band_gap_eV": 0.14, "onset_of_direct_absorption_at_10_per_μm_eV": 2.21, "direct_absorption_at_589_nm_per_μm": 6.9, "efficiency_of_an_ideal_solar_cell_0.5_μm_thick_by_direct_absorption_percent": 25.0}, "ground_state": {"method": "r²SCAN", "program": "dft", "energy_above_hull_meV_per_atom": 71, "magnetic_order": "none"}, "notes_on_the_results": {"notes": ["Every transition is moved up by 0.47 eV, which makes the least direct gap 1.67 eV, as in HSE06. The band gap in HSE06 is 1.58 eV, and without phonons nothing is absorbed between the two.", "The transition across r²SCAN's least direct gap, at a point near k = (0, 0.51, 0), is weak: its Kane energy 2|p|²/m is 0.38 eV, as a mean over polarisations. The first transition at that point whose mean Kane energy is 1 eV or more lies 1.76 eV higher.", "Some polarisation reaches 1 per μm at 1.69 eV, and at 2.07 eV all of them do, a spread of 0.38 eV. The first polarisation lies at 6° from c and the last nearly perpendicular to the bc plane, 89° apart.", "Up to 9 eV, the mean ε₂, smoothed by 0.1 eV, has peaks of 5.4 at 2.4 eV, 7.6 at 3.6 eV, 8.0 at 5.5 eV and 8.8 at 7.7 eV.", "Light of 589 nm lies above the direct gap, so the index there is the real part of a complex one, which we haven't tested and which can change fast with the wavelength. The mean index doesn't rise from 656 nm to 486, where it is 3.23 and 3.06, so it has no Abbe number.", "Sunlight (AM1.5G) offers 26.1 mA/cm² above the band gap of 1.58 eV, of which a film 500 nm thick on a mirror, with no reflection at its front, absorbs 21.2 by direct transitions. With only the radiative loss of a perfect absorber with that gap, a film's efficiency would be 25.0%."]}, "run_times": {"this_property": ["HSE06 single point with band energies (8 atoms, 100 k-points, bands at 5 k-points): 34 s on 16 vCPUs (Intel Xeon).", "r²SCAN single point with independent-particle optics (8 atoms, 96 k-points, 48-point k-mesh for the optics, 74 bands, k·p interpolation between the k-points): 30 s on 4 vCPUs (Intel Xeon).", "r²SCAN single point with independent-particle optics (8 atoms, 96 k-points, 1 k-point for the optics, 13 empty bands): 31 s on 4 vCPUs (Intel Xeon).", "Together these used 13 vCPU-minutes."]}}